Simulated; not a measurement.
{"formula": "TaON", "space_group": "I4_1md", "property": "second-order optical susceptibility", "method": {"name": "r²SCAN perturbation theory to third order, for the electrons at low frequency with the ions held", "program": "The DFT code, with our own scripts for the figures over directions", "known_error": "In our tests on 17 crystals with gaps over 1.5 eV in r²SCAN, a main entry was typically 15% from the one measured with infrared light and at worst 3 times it, in NaNO₂, and small entries were far rougher."}, "notes": ["The response has local fields but no excitons, and keeps r²SCAN's own gap, which is about 1.9 eV on its k-mesh, though a mesh can miss the band edges.", "d is half of χ⁽²⁾, in Voigt's notation with x, y and z along a, b and c. Symmetry, and Kleinman's at low frequency, gives the entries that aren't listed, and all change sign in the inverted crystal.", "A powder's d is Kurtz and Perry's root mean square over orientations, which ignores phase matching. The largest d is a size, without its sign.", "The values leave out spin–orbit coupling.", "The remaining notes are on the crystal's structure and ground state.", "The gap in r²SCAN is typically 20 to 30% too narrow, by our tests."], "structure": {"cell": {"a": 3.907, "c": 10.279}, "sites": [["Ta", "4a", 0, 0, 0], ["O", "4a", 0, 0, 0.2279], ["N", "4a", 0, 0, 0.8112]], "relaxed_in": "r²SCAN", "starting_structure": "a calculated one from the Alexandria database"}, "values": {"powder_d_pm_per_V": 26.2, "largest_d_with_pump_and_harmonic_polarised_alike_pm_per_V": 29.8, "light_polarised_for_that_d": "at θ = 58° from z, at any φ", "d_pm_per_V": {"d31": 27.8, "d33": -13.7}, "refractive_indices_for_light_polarised": {"across c": 2.607, "along c": 2.548}, "miller_ratio_pm_per_V": 0.142}, "ground_state": {"method": "r²SCAN", "program": "dft", "energy_above_hull_meV_per_atom": 74, "magnetic_order": "none"}, "notes_on_the_results": {"notes": ["Miller's ratio is the powder's d over the cube of the mean linear susceptibility. The run bounds its own numerical error at 0.02 pm/V in an entry of d.", "The remaining notes are on the crystal's structure and ground state.", "The crystal lies 74 meV per atom above another structure of this formula, a measured one (COD 1525454) in space group P2_1/c."]}, "run_times": {"this_property": ["r²SCAN DFPT Raman tensors and χ⁽²⁾ with their ground state (6 atoms, 6×6×6 k-mesh, 9×9×9 k-mesh for the density and further k-points of its own for the field's response): 59 s on 16 vCPUs (Intel Xeon)."]}}